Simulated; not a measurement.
{"formula": "CePrN2", "space_group": "R-3m", "property": "optical response and colour of a metal", "method": {"name": "r²SCAN", "program": "our DFT code", "known_error": "In our tests on 21 metals, its reflectance near 633 nm missed the measured one by 4 percentage points in the median, but by 19 to 28 in copper, TiN and AuAl₂, and in an earlier test by 38 in VN."}, "notes": ["The spectrum is that of independent particles, without local fields or spin–orbit coupling. The free electrons' damping isn't calculated, but taken as 0.1 eV. The transitions between bands are smeared by 0.1 eV, and their lifetimes, which would smooth peaks and dips, are left out.", "A reflectance is a flat surface's at normal incidence, and the colour is that of its mirror reflection in daylight. They and ε are means over polarisations. The film is free-standing and has that mean ε, and the sunlight is AM1.5G. The sphere is far smaller than the wavelength, and a value for a range is a mean over photon energy. The dip is the lowest clear local minimum from 390 to 750 nm, and its place is only rough.", "The lowest plasmon is taken as the first energy at which ε₁ rises through zero with an ε₂ under 2, or under 5 if that zero is sharp. The strongest peak of energy loss can lie far higher. Over 8 eV ε₁ often grazes zero, so the plasmon can be many eV wide, and another zero could have counted. Its energy hasn't been tested against measurement.", "The remaining notes are on the crystal's structure and ground state.", "Pr is calculated as trivalent, with its 4f electrons held in the core, so their moment and levels are left out. Its PAW file is pslibrary's, regenerated with an added f projector that was set by agreement with VASP.", "r²SCAN leaves the 4f electron of trivalent Ce at the Fermi level, which can make an insulator a metal. A partly filled 4f shell has several states in r²SCAN, and a calculation can end in one that is up to 0.1 eV per atom above the lowest.", "r²SCAN can give a metal moments that are too large, or that the real one lacks, and can choose the wrong order."], "caution": "The crystal's structure or ground state is in some doubt; see the notes after the results.", "values": {"unscreened_plasma_energy_of_free_electrons_eV": 2.51, "least_unscreened_plasma_energy_over_polarisations_eV": 1.95, "polarisation_of_plasmon_and_onset": "across c", "lowest_plasmon_eV": 12.52, "interband_onset_eV": null, "reflectance_percent": {"450 nm": 25, "550 nm": 23, "633 nm": 39, "650 nm": 39}, "permittivity_at_633_nm": {"ε1": 1.9, "ε2": 9.9}, "dip_in_reflectance": {"wavelength_nm": 520, "reflectance_percent": 22}, "interband_ε2": {"0.5 eV": 42, "0.75 eV": 9.9, "1 eV": 4.6, "1.25 eV": 4.7, "1.5 eV": 4.9, "2 eV": 8.4, "3 eV": 5.5, "5 eV": 3.3}, "colour_CIELAB": {"L*": 58, "a*": 14, "b*": 2, "C*": 14}, "sunlight_absorbed_by_an_opaque_piece_percent": 65, "daylight_through_a_10_nm_film_percent": 58, "width_of_hyperbolic_range_eV": 0.0, "absorption_of_a_small_sphere_in_water_um2_per_um3": {"400 to 700 nm": 15, "700 to 1350 nm": 12}, "mean_interband_ε2_from_800_to_2500_nm": 9.7}, "structure": {"cell": {"a": 3.626, "c": 17.812}, "sites": [["Ce", "3a", 0, 0, 0], ["Pr", "3b", 0, 0, 0.5], ["N", "6c", 0, 0, 0.2552]], "relaxed_in": "r²SCAN", "starting_structure": "a calculated one from the Alexandria database"}, "ground_state": {"method": "r²SCAN", "program": "our DFT code", "energy_above_hull_meV_per_atom": 0, "magnetic_order_without_the_4f_moments_of_Pr": "antiferromagnetic", "kind_of_order_is_decided_in_this_method": false}, "notes_on_the_results": {"notes": ["The free electrons' plasma energy is 2.51 eV (2.7 across c and 2.0 along c). The plasmon is given for light polarised across c, where the crystal conducts best. That polarisation's ε₁ first rises through zero at 1.22 eV, but with an ε₂ of 5.0 that is too damped to count as a plasmon. With such a loss a zero counts only if its width is under a fifth of its energy, and this one's width is 0.72 eV. The lowest zero that is sharp, or has little loss, is the plasmon at 12.52 eV. By axis, the lowest plasmons are: none under 8 eV (a zero at 1.22 eV is too damped) across c and 1.05 eV along c.", "Up to 8 eV, the mean ε₂ of the transitions between bands has local peaks of 11 at 1.9 eV and 7.0 at 4.0 eV. For light polarised across c, the ε₂ of the transitions between bands is already over 1 at 0.3 eV, the lowest energy that is looked at, so no onset is given. A clear window, in which it stays under 1 just above the plasmon, is looked for only where the plasmon lies under 5 eV.", "At 633 nm, depending on the polarisation, it reflects 37% across c and 42% along c, a contrast of 5 points.", "Between 0.5 and 5 eV, a small sphere of it in water absorbs with its most prominent peak at 4.56 eV, where its cross-section for each volume is 46 μm² per μm³ and ε is 1.5 + 5.0i for the polarisation that absorbs most. The sphere's plasmon needs ε₁ near −3.5 and a small ε₂.", "From 1.06 eV to 1.22 eV, ε₁ is negative for one polarisation and positive for another. But to count as hyperbolic it has to be larger in size than ε₂ in both, and no such range is 0.05 eV wide. Within that stretch it comes nearest at 1.09 eV, where ε is −2.4 + 5.2i across c and 1.5 + 3.4i along c.", "These are the figures of the magnetic order that is given, and can change much with that order. The plasma energy and colour can be far off if the moments are false. Correlation, which makes the electrons of a narrow f band heavier, is left out, so the real plasma energies are probably lower. The 4f electrons of Pr are held in the core, so every transition from or to them is missing. r²SCAN misplaces the f levels of Ce, so the transitions from or to them are unreliable.", "The remaining notes are on the crystal's structure and ground state.", "Learned potentials relaxed some other structures of this formula and put them higher, and DFT didn't calculate them, so one may still be lower.", "The magnetic order is undecided, since the lowest states are too close to rank with confidence."]}, "run_times": {"this_property": ["Our DFT code, r²SCAN single point with independent-particle optics (8 atoms, 2,400 k-points, 75 empty bands, k·p interpolation between the k-points, spin-polarised): 58 min on 16 vCPUs (Intel Xeon)."]}}